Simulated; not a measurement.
{"formula": "K3OI", "space_group": "Pm-3m", "property": "electric field gradients and quadrupole couplings", "method": {"name": "r²SCAN+rVV10", "program": "dft", "known_error": "In our tests on 74 crystals, 83 quadrupole couplings of various elements lay typically 10% from the measured ones, and within 25% four times in five, though small ones can be far off."}, "notes": ["The gradients are for atoms at rest. Vzz is the tensor's principal value of largest size. A coupling is the size of eQVzz/h, for the isotope's tabulated quadrupole moment Q (Stone, IAEA, INDC(NDS)-0833, 2021).", "Spin–orbit coupling is left out, which can move the gradients at and beside I. In our tests it moved some heavy elements' by next to nothing, and Bi's in Bi₂Se₃ by over half.", "The remaining notes are on the crystal's structure and ground state.", "The gap in r²SCAN+rVV10 is typically 20 to 30% too narrow, by our tests."], "caution": "The crystal's structure or ground state is in some doubt; see the notes after the results.", "values": {"sites": {"K": {"Vzz_1e21_V_per_m2": -8.79, "asymmetry": 0.0, "Vzz_axis": "along ⟨100⟩ (towards a neighbouring O)", "isotope": "39K", "quadrupole_coupling_size_MHz": 12.8, "highest_NQR_line_MHz": 6.41}, "O": {"Vzz_1e21_V_per_m2": 0.0}, "I": {"Vzz_1e21_V_per_m2": 0.0}}}, "structure": {"cell": {"a": 5.25}, "sites": [["K", "3c", 0, 0.5, 0.5], ["O", "1b", 0.5, 0.5, 0.5], ["I", "1a", 0, 0, 0]], "relaxed_in": "r²SCAN+rVV10", "starting_structure": "a measured one from the Crystallography Open Database"}, "ground_state": {"method": "r²SCAN+rVV10", "program": "dft", "energy_above_hull_meV_per_atom": 0, "magnetic_order": "none"}, "notes_on_the_results": {"notes": ["Among the atoms of K, Vzz lies along 3 different directions.", "The remaining notes are on the crystal's structure and ground state.", "Learned potentials relaxed some other structures of this formula and put them higher, and DFT didn't calculate them, so one may still be lower."]}, "run_times": {"this_property": ["r²SCAN+rVV10 single point with electric field gradients (5 atoms, 256 k-points): 6 s on 4 vCPUs (AMD EPYC)."]}}